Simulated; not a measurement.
{"material": "amorphous In₅₉Sn₂₄Ge₁₇ oxide", "family": "amorphous oxide semiconductors", "design": {"base": "In", "second": "Sn", "second_percent": 24, "third": "Ge", "third_percent": 17, "fourth": null, "fourth_percent": 0}, "nominal_atomic_percent": {"Ge": 6.28, "In": 21.81, "O": 63.03, "Sn": 8.87}, "method": "One cell of this glass, which learned potentials quenched from the melt and DFT then relaxed. One cell's values scatter about the glass's. Springs kept the hot anions from pairing. So fast a quench leaves more disorder than a real glass has, and the composition may really crystallise or unmix. VASP then calculated the cells in r²SCAN+rVV10 at one k-point, without spin. A cell counts as relaxed if no force is over 0.15 eV/Å. A learned potential proposes how the ions follow a strain or a field, and directions in which it slides are pinned. That can leave one cell's modulus a fifth too high. The moduli are Voigt's averages, an upper bound. Neighbours are counted within 1.32 times the cation's usual distance to its three nearest anions, and their means are over the cations. The mean bond length averages each kind of bond's median. The formation energy is from the elements' crystals and molecules, whose runs had their own cutoff and k-meshes, with no correction. The electrons' responses are plain r²SCAN's. ε∞ is from our DFT code, by perturbation theory on a 3×3×3 mesh, with the cells as VASP had relaxed them. The ions' part of κ is VASP's, with Born charges from a finite field at one k-point. The spectrum is VASP's, of independent electrons on a 3×3×3 mesh, with the empty bands raised by HSE06's shift. Tauc's line is fitted where α is 30,000 to 200,000 per cm, and no gap is given where it ends well below the cells' lowest transitions. The index is at 633 nm, from our DFT code's ε∞, with that spectrum's dispersion.", "check_against_measurements": {"summary": "Against measurements on dense films and bulk glasses of oxides and oxynitrides, this method's mean error, and its root-mean-square error in a change, were: density 1% low and 5% (45 cases); Young's modulus 18% low and 21% (29 cases); index 1% high and 3% (34 cases); dielectric constant κ 3% low and 37% (76 cases); Tauc gap 13% low and 23% (31 cases, and 1 with no value). Over amorphous materials of all sorts, they were 1% high and 2% for 50 bond lengths, and 1% high and 13% for 53 coordination numbers. No formation energy or thermal conductivity was compared. Those cases had ε∞ from VASP's finite field at one k-point, so the index and κ with our DFT code's ε∞ haven't been compared with measurements.", "properties": {"density": {"bar": "met", "least_change_taken_as_resolved": "12%"}, "Young's modulus": {"bar": "missed, with an error in a change of 21% (23% among films), against a bar of 11% and 64% for predicting no change", "least_change_taken_as_resolved": "26%"}, "refractive index": {"bar": "missed, with an error in a change of 4.1% among films, against a bar of 3.5% and 19% for predicting no change", "least_change_taken_as_resolved": "7%"}, "dielectric constant κ": {"bar": "missed, with an error in a change of 37% (45% among films), against a bar of 15% and 90% for predicting no change", "least_change_taken_as_resolved": "57%"}, "mean bond length": {"bar": "missed, with an error in a change of 2.7% among films, against a bar of 2% and 22% for predicting no change", "least_change_taken_as_resolved": "4%"}, "mean coordination number": {"bar": "missed, with an error in a change of 13% (15% among films), against a bar of 10% and 69% for predicting no change", "least_change_taken_as_resolved": "17%"}}}, "atoms_in_the_cell": {"Ge": 6, "In": 22, "O": 63, "Sn": 9}, "density_g_per_cm3": 6.535, "youngs_modulus_gpa": 112.968, "mean_coordination": 5.514, "mean_bond_length_angstrom": 2.082, "formation_energy_ev_per_atom": -1.772, "static_dielectric_constant": 16.207, "refractive_index": 2.139, "bulk_modulus_gpa": 116.339, "shear_modulus_gpa": 42.21, "electronic_dielectric_constant": 4.316, "hse06_gap_between_levels_at_gamma_ev": 2.189, "failures": [], "structure_from_the_learned_potential": {"cubic_cell_side_angstrom": 10.876, "positions_angstrom": {"Ge": [[2.172, 8.601, 3.715], [6.146, 8.233, 5.419], [10.068, 5.023, 5.929], [8.612, 1.295, 2.568], [1.734, 3.88, 9.639], [3.781, 8.98, 7.78]], "In": [[6.324, 8.037, 9.671], [9.904, 0.727, 8.982], [0.454, 6.406, 1.826], [7.362, 6.033, 6.715], [7.534, 4.12, 3.574], [5.888, 10.7, 3.086], [0.95, 10.772, 6.26], [9.688, 3.399, 0.531], [2.931, 1.024, 8.724], [0.608, 3.199, 3.353], [9.526, 6.089, 9.516], [9.006, 8.784, 7.652], [3.503, 0.587, 4.871], [9.679, 8.836, 4.399], [6.785, 0.538, 10.695], [6.26, 0.232, 7.383], [6.396, 4.019, 0.527], [8.868, 1.295, 5.676], [9.253, 9.03, 0.848], [0.816, 8.661, 9.69], [6.667, 7.373, 2.126], [4.479, 5.408, 8.377]], "O": [[1.974, 1.75, 5.649], [2.752, 2.638, 10.393], [1.933, 10.216, 4.372], [8.727, 2.528, 3.987], [8.27, 4.385, 10.073], [3.821, 9.94, 9.323], [0.586, 8.068, 3.121], [0.397, 9.791, 0.747], [8.303, 10.668, 7.075], [2.417, 7.904, 0.053], [5.557, 3.925, 4.503], [6.596, 10.035, 9.164], [8.661, 8.221, 2.744], [4.712, 6.423, 2.518], [3.817, 4.23, 6.749], [4.998, 7.835, 0.447], [4.504, 3.839, 1.791], [5.315, 9.304, 6.568], [9.616, 9.589, 9.527], [1.738, 2.897, 8.155], [2.336, 5.523, 1.834], [1.925, 2.17, 2.123], [8.051, 1.732, 9.523], [9.783, 2.198, 7.472], [2.803, 0.325, 0.496], [10.426, 7.237, 0.176], [10.757, 8.936, 6.286], [7.263, 2.315, 6.688], [2.512, 7.544, 5.098], [10.444, 6.601, 5.262], [4.321, 1.143, 2.993], [10.8, 1.818, 10.574], [0.978, 5.284, 6.936], [4.757, 7.491, 8.346], [5.258, 5.424, 10.355], [2.739, 5.348, 9.607], [2.394, 4.166, 4.313], [7.841, 7.144, 8.449], [10.393, 4.55, 2.192], [7.762, 0.234, 3.724], [7.917, 8.143, 5.789], [8.4, 0.127, 1.142], [7.217, 5.325, 1.989], [10.646, 7.366, 8.283], [7.654, 7.798, 0.326], [3.099, 10.454, 6.867], [3.389, 8.964, 2.539], [6.34, 4.425, 7.723], [8.386, 5.001, 5.22], [9.216, 4.949, 7.564], [5.934, 8.735, 3.765], [5.488, 2.138, 0.109], [5.672, 6.586, 5.654], [10.379, 1.537, 2.39], [4.82, 1.742, 7.963], [7.921, 2.709, 1.591], [10.252, 0.056, 4.822], [10.869, 3.563, 5.317], [0.182, 4.515, 10.152], [5.415, 1.07, 5.445], [5.488, 10.33, 1.086], [2.227, 8.108, 7.937], [0.992, 10.868, 8.465]], "Sn": [[3.792, 2.047, 1.239], [1.048, 7.276, 6.535], [1.913, 3.641, 6.275], [5.385, 2.972, 6.354], [3.726, 9.404, 0.581], [3.68, 6.257, 0.549], [4.018, 4.851, 3.438], [0.873, 0.766, 1.098], [8.186, 3.264, 8.248]]}}, "structure_relaxed_by_dft": {"cubic_cell_side_angstrom": 10.858, "positions_angstrom": {"Ge": [[2.166, 8.585, 3.701], [6.126, 8.211, 5.385], [10.044, 5.006, 5.926], [8.599, 1.279, 2.579], [1.716, 3.88, 9.626], [3.779, 8.964, 7.75]], "In": [[6.315, 8.019, 9.649], [9.9, 0.727, 8.977], [0.423, 6.398, 1.86], [7.342, 6.024, 6.697], [7.504, 4.108, 3.562], [5.894, 10.683, 3.078], [0.951, 10.758, 6.252], [9.663, 3.387, 0.544], [2.928, 1.024, 8.719], [0.612, 3.19, 3.358], [9.494, 6.092, 9.517], [8.987, 8.773, 7.64], [3.51, 0.581, 4.856], [9.63, 8.863, 4.379], [6.787, 0.534, 10.678], [6.25, 0.23, 7.363], [6.382, 4.012, 0.52], [8.873, 1.311, 5.682], [9.247, 9.002, 0.842], [0.829, 8.653, 9.664], [6.665, 7.351, 2.108], [4.462, 5.401, 8.367]], "O": [[1.985, 1.749, 5.629], [2.754, 2.657, 10.386], [1.941, 10.198, 4.374], [8.686, 2.515, 3.988], [8.243, 4.381, 10.065], [3.822, 9.917, 9.304], [0.56, 8.084, 3.122], [0.403, 9.779, 0.752], [8.292, 10.651, 7.052], [2.421, 7.903, 0.042], [5.536, 3.912, 4.504], [6.599, 10.014, 9.134], [8.638, 8.184, 2.731], [4.703, 6.44, 2.524], [3.801, 4.213, 6.746], [4.996, 7.821, 0.439], [4.494, 3.847, 1.806], [5.298, 9.29, 6.534], [9.604, 9.574, 9.515], [1.724, 2.885, 8.144], [2.316, 5.528, 1.84], [1.934, 2.168, 2.134], [8.05, 1.735, 9.523], [9.776, 2.206, 7.479], [2.81, 0.332, 0.484], [10.426, 7.227, 0.181], [10.736, 8.923, 6.261], [7.257, 2.319, 6.683], [2.503, 7.507, 5.079], [10.425, 6.577, 5.232], [4.33, 1.149, 2.984], [10.802, 1.822, 10.561], [0.973, 5.273, 6.928], [4.763, 7.474, 8.303], [5.241, 5.415, 10.34], [2.718, 5.353, 9.59], [2.379, 4.18, 4.315], [7.823, 7.131, 8.423], [10.358, 4.537, 2.211], [7.78, 0.179, 3.738], [7.897, 8.129, 5.765], [8.393, 0.108, 1.151], [7.214, 5.314, 1.975], [10.622, 7.35, 8.264], [7.662, 7.756, 0.301], [3.101, 10.45, 6.859], [3.381, 8.963, 2.526], [6.32, 4.421, 7.72], [8.36, 4.982, 5.21], [9.199, 4.937, 7.563], [5.927, 8.718, 3.732], [5.48, 2.13, 0.106], [5.645, 6.557, 5.613], [10.365, 1.542, 2.385], [4.813, 1.741, 7.954], [7.89, 2.68, 1.586], [10.248, 0.076, 4.801], [10.838, 3.532, 5.32], [0.162, 4.515, 10.149], [5.425, 1.062, 5.428], [5.498, 10.305, 1.081], [2.23, 8.082, 7.906], [0.999, 10.831, 8.467]], "Sn": [[3.792, 2.056, 1.238], [1.033, 7.259, 6.518], [1.902, 3.631, 6.268], [5.377, 2.968, 6.347], [3.73, 9.394, 0.572], [3.663, 6.249, 0.548], [4.008, 4.872, 3.449], [0.885, 0.766, 1.105], [8.168, 3.268, 8.246]]}}, "run_times": ["r²SCAN response to a field in our DFT code, 4 runs (100 to 103 atoms): 28 to 32 s each on one H100."]}